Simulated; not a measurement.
{"formula": "BaSnGe", "space_group": "P3m1", "property": "effective masses", "method": {"name": "r²SCAN without spin–orbit coupling or phonons, as the bare bands' conductivity masses, averaged over each edge's carriers at 300 K", "program": "The DFT code and BoltzTraP2 26.3.1", "known_error": "Our tests don't cover masses that fail their checks, or that are from a gap under 0.1 eV."}, "notes": ["Carrier masses, by BoltzTraP2 on the DFT code's bands in r²SCAN without spin–orbit coupling, whose gap is 0.08 eV. They are averaged over the carriers in all of a band edge's valleys at 300 K, with one relaxation time. Below, k is in the reciprocal axes of the conventional cell. The figures in these notes are only a guide, and aren't given as values."], "caution": "Some of these results are doubtful; see the notes after them.", "values": {"electron_mass_mₑ": null, "hole_mass_mₑ": null}, "structure": {"cell": {"a": 4.467, "c": 5.551}, "sites": [["Ba", "1a", 0, 0, 0], ["Sn", "1b", "1/3", "2/3", 0.4406], ["Ge", "1c", "2/3", "1/3", 0.6339]], "relaxed_in": "r²SCAN", "starting_structure": "a calculated one from the Alexandria database"}, "ground_state": {"method": "r²SCAN", "program": "dft", "energy_above_hull_meV_per_atom": 11, "magnetic_order": "none"}, "notes_on_the_results": {"notes": ["Electrons, whose edge lies at M: 0.26 mₑ in the ab plane and 0.96 along c, with a harmonic mean of 0.34. Their density-of-states mass, with all bands and valleys, is 1.49 mₑ. At the edge's own wavevector, the next band lies 0.88 eV higher. Among the states within 0.1 eV of the edge, that vertical distance falls to about 0.62 eV.", "Holes, whose edge lies at a point near k = (0.1, 0, 0.37): 0.072 mₑ in the ab plane and 0.18 along c, with a harmonic mean of 0.090. Their density-of-states mass, with all bands and valleys, is 0.57 mₑ. At the edge's own wavevector, the next band lies 1.46 eV lower. Among the states within 0.1 eV of the edge, that vertical distance falls to about 1.27 eV.", "With a gap under 0.1 eV the masses are unsure, since a slight error in the levels could close it, or change a light mass greatly.", "The remaining notes are on the crystal's structure and ground state.", "In r²SCAN, a gap as narrow as this crystal's is often half the real one, or less."]}, "run_times": {"this_property": ["r²SCAN single point with band energies, 7 runs (3 atoms, 288 k-points): from 8 s (bands at 2 k-points) to 32 s (bands at 320 k-points) on 4 vCPUs (AMD EPYC), summing to 2.0 min.", "BoltzTraP2, band interpolation and Boltzmann transport (3 atoms, 2 bands, 735 irreducible k-points): 32 s on 4 vCPUs (Intel Xeon).", "Together these used 10 vCPU-minutes."]}}